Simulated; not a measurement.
{"title": "Si₃H₈(g) → Si₃H₇* + H*, at neighbouring atoms of two dimers in one row (bare Si and bare Si) on Si(001)-2×1", "sort": "dissociative adsorption", "process": "epitaxy on Si from the vapour, or its doping, pretreatment or contamination", "equation": "Si₃H₈(g) → Si₃H₇* + H*", "surface": "Si(001)-2×1: rows of dimers, eight to a cell. It is clean. The site is neighbouring atoms of two dimers in one row (Si and Si), which are bare. In the equation, * marks a group on the surface.", "molecules": ["trisilane"], "series": [{"series": "dissociative adsorption, as the reaction changes (crystal: Si; face: (001)-2×1; cover of the other sites: none; at neighbouring atoms of two dimers in one row (bare Si and bare Si))", "what_changes": "the reaction", "here": "Si₃H₈(g) → Si₃H₇* + H*"}, {"series": "dissociative adsorption, as the site changes (reaction: Si₃H₈(g) → Si₃H₇* + H*; crystal: Si; face: (001)-2×1; cover of the other sites: none)", "what_changes": "the site", "here": "at neighbouring atoms of two dimers in one row (bare Si and bare Si)"}, {"series": "dissociative adsorption, as the crystal changes (reaction: Si₃H₈(g) → Si₃H₇* + H*; face: (001)-2×1; cover of the other sites: none; site: neighbouring atoms of two dimers in one row)", "what_changes": "the crystal", "here": "Si, at neighbouring atoms of two dimers in one row (bare Si and bare Si)"}, {"series": "dissociative adsorption, as the cover of the other sites changes (reaction: Si₃H₈(g) → Si₃H₇* + H*; crystal: Si; face: (001)-2×1; at neighbouring atoms of two dimers in one row (bare Si and bare Si))", "what_changes": "the cover of the other sites", "here": "none"}], "method": {"slab": "The slab has 7 atomic layers, and was built at the bulk's r²SCAN+rVV10 lattice constants. Its lowest two layers are held, as is the underside's ending of H. The top's reconstruction and cover were chosen, and weren't tested against others. For this record DFT relaxed all but the 64 held atoms of the slab's 144 (Si₁₁₂H₃₂), in a periodic cell of 15.37 by 15.37 Å at 90° (2.36 nm²) that is 27.5 Å high.", "dft": "Plane-wave PAW DFT in our DFT code, with a cutoff of 510 eV (around which the plane waves fade out), the single k-point (0.25, 0.25), Gaussian smearing of 0.02 eV and a dipole correction. Each gas is one molecule in a box, at the same cutoff. Structures were converged on r²SCAN+rVV10's own forces, to 0.03 eV/Å unless a doubt says otherwise, by our optimiser, in which a learned potential only chooses the next point. Each energy is then a single point with a search for lower electronic states, magnetic ones included. The values in HSE06-D3(BJ), rev-vdW-DF2 and RPBE are such single points on r²SCAN+rVV10's structures, and not those methods' own minima or saddles. RPBE has no dispersion term, so can put a state that dispersion binds, as it does a large adsorbed molecule, far too high.", "search": "Paths were searched with the potential PET-MAD (PET-MAD-S 1.6, learned from r²SCAN without spin), with D3(BJ) added. From 2 choices of reacting atoms it relaxed 112 poses with the bonds half made, tried to climb from 19 of them to saddles, and drove the bonds from 10 other starts, and found 7 paths, repeats included. 4 of the lowest paths were then tried in DFT. The record gives one that runs downhill from the gas if there is one, and otherwise the lowest, preferring those without side reactions. Each saddle has a negative curvature in DFT, and was followed down on both sides. A lower path, or another reaction altogether, may exist. Any barrier between the gas and the path's start wasn't searched for in DFT.", "zero_point_terms": "They are harmonic, from the vibrations of 18 atoms at and around the reacting bonds, with all the others held. Each is for r²SCAN+rVV10's own states, and needn't suit a method whose value is between others. ", "warnings": "The optimiser's points go through the program's interface for dynamics, which can warn of a trajectory's energy whenever the search jumps to an unrelated structure. A real change of electronic state at a given structure shows against its single point, and is then listed as a doubt."}, "known_errors": ["This sort of step missed our check against measurements. Against 3 measured activation energies of hydrides' and HCl's sticking on Si(001) and Ge(001), with zero-point terms added and the lowest of our mechanisms for each, r²SCAN+rVV10 was off by 0.33 eV on average (98% of their mean size), and too low in each. On the same structures the error was 0.26 eV (77%) in HSE06-D3(BJ), 0.21 eV (62%) in rev-vdW-DF2, 0.19 eV (57%) in RPBE. An apparent activation energy of sticking is only a rough measure of the saddle's energy from the gas.", "In 94 random steps of this kind, a second search with two to four times the tries found a path more than 0.1 eV lower, or one with no barrier, in 6, where barriers averaged 1.0 eV. Six slower ones hadn't ended, and neither search can find a mechanism that wasn't among its routes.", "On our structures, mostly of non-metals, VASP's single points repeated 133 of r²SCAN+rVV10's barriers to 0.008 eV on average (1% of their mean size), and 159 reaction energies to 0.012 eV (1%). A finer k-mesh moved such values by under 0.01 eV on average (under 1%), and by 0.17 eV at most.", "Energies are electronic ones, extrapolated to no smearing, with no zero-point, thermal or entropy terms and no spin–orbit coupling. They hold for this slab and coverage, and the slab's size wasn't varied for this case."], "doubts": ["Some of these results are doubtful; see the notes after them."], "reacting_bonds": {"site_and_mechanism": "Si₃H₇ goes to a surface Si atom and H to the other", "bonds_to_form": ["Si146–Si11", "H147–Si15"], "bonds_to_break": ["Si146–H147"]}, "outcome": "One saddle was found on the path.", "values": [{"quantity": "barrier", "definition": "The energy of the saddle less that of the adsorbed complex. The path itself starts 0.04 eV above the latter, and no barrier between those two was calculated.", "eV": {"r²SCAN+rVV10": 0.28, "HSE06-D3(BJ)": 0.32, "rev-vdW-DF2": 0.28, "RPBE": 0.27}, "agreement": "The slab's 3 methods with dispersion span 0.04 eV, or 14% of r²SCAN+rVV10's value.", "zero_point_term_to_add_eV": {"r²SCAN+rVV10": -0.03}}, {"quantity": "saddle's energy from the gas", "definition": "The energy of the saddle less that of the reactants apart. It's negative where the saddle lies below the gas's level.", "eV": {"r²SCAN+rVV10": -0.49, "HSE06-D3(BJ)": -0.72, "rev-vdW-DF2": -0.5, "RPBE": 0.45}, "agreement": "The slab's 3 methods with dispersion agree on the sign, and span 0.23 eV, or 47% of r²SCAN+rVV10's value. RPBE, without dispersion, has the opposite sign to r²SCAN+rVV10.", "zero_point_term_to_add_eV": {"r²SCAN+rVV10": -0.03}}, {"quantity": "reverse barrier, with further reactions", "definition": "The energy of the saddle less that of the path's end. It isn't that of the equation as written, since other bonds have changed too (in the path's end, Si6–Si150 and Si7–H152 formed, and Si150–H152 parted).", "eV": {"r²SCAN+rVV10": 3.35, "HSE06-D3(BJ)": 3.19, "rev-vdW-DF2": 3.0, "RPBE": 2.94}, "agreement": "The slab's 3 methods with dispersion span 0.35 eV, or 10% of r²SCAN+rVV10's value.", "zero_point_term_to_add_eV": {"r²SCAN+rVV10": -0.06}}, {"quantity": "largest rise", "definition": "Each method's own largest rise from one state to a later one, between the reactants and the products, among the states that it calculated. In r²SCAN+rVV10 it's from the adsorbed complex to the saddle.", "eV": {"r²SCAN+rVV10": 0.28, "HSE06-D3(BJ)": 0.32, "rev-vdW-DF2": 0.28, "RPBE": 0.45}, "agreement": "The slab's 3 methods with dispersion span 0.04 eV, or 14% of r²SCAN+rVV10's value.", "zero_point_term_to_add_eV": {"r²SCAN+rVV10": -0.03}}, {"quantity": "adsorption energy", "definition": "The energy of the adsorbed complex less that of the reactants apart. It's negative where the gas binds, before it reacts. Only places near the reacting sites were searched.", "eV": {"r²SCAN+rVV10": -0.78, "HSE06-D3(BJ)": -1.04, "rev-vdW-DF2": -0.78, "RPBE": 0.18}, "agreement": "The slab's 3 methods with dispersion agree on the sign, and span 0.26 eV, or 33% of r²SCAN+rVV10's value. RPBE, without dispersion, has the opposite sign to r²SCAN+rVV10.", "zero_point_term_to_add_eV": {"r²SCAN+rVV10": 0.0}}, {"quantity": "reaction energy, with further reactions", "definition": "The energy of the path's end less that of the reactants apart. It's negative where the step releases energy. The product is the minimum in which this path ends, and may not be the lowest. It isn't that of the equation as written, since other bonds have changed too (in the path's end, Si6–Si150 and Si7–H152 formed, and Si150–H152 parted).", "eV": {"r²SCAN+rVV10": -3.84, "HSE06-D3(BJ)": -3.91, "rev-vdW-DF2": -3.5, "RPBE": -2.49}, "agreement": "The slab's 3 methods with dispersion agree on the sign, and span 0.41 eV, or 11% of r²SCAN+rVV10's value. RPBE, without dispersion, has the same sign as r²SCAN+rVV10.", "zero_point_term_to_add_eV": {"r²SCAN+rVV10": 0.03}}, {"quantity": "reaction energy to the lowest product found", "definition": "The same equation's energy, to the lowest product of a separate search over sites and conformers, which a learned potential proposed and DFT relaxed. No path to that product was calculated. This case's series take this value. Its route or site, before it relaxed: Si₃H₇ goes to a surface Si atom and H to the other. In it Si11 is bonded to Si146, Si23, Si27 and Si12; Si15 is bonded to H147, Si27, Si31 and Si16; Si146 is bonded to H149, H148, Si11 and Si145; H147 is bonded to Si15. It has unpaired, opposed spins, unlike the path's end.", "eV": {"r²SCAN+rVV10": -2.54, "HSE06-D3(BJ)": -2.65, "rev-vdW-DF2": -2.13, "RPBE": -1.36}, "agreement": "The slab's 3 methods with dispersion agree on the sign, and span 0.52 eV, or 20% of r²SCAN+rVV10's value. RPBE, without dispersion, has the same sign as r²SCAN+rVV10."}], "rate_constants": {"about": "log₁₀ of rates in s⁻¹ over one saddle at one site, by harmonic transition-state theory. Each takes its method's energies, and r²SCAN+rVV10's quantum vibrations of the atoms that the zero-point terms cover, with those under 50 cm⁻¹ raised to that. The spread is that of the methods with dispersion. It isn't the whole error, since tunnelling, other paths, anharmonic motion and the other atoms' entropy are left out. None is given where a barrier is too low for the theory, or from a molecule that the method binds by under 3kT. They haven't been checked against measurements, and aren't rates of growth or etching.", "tables": [{"of": "From the gas over the saddle. It's for a free site and an ideal gas at 1 Torr, and holds while adsorbed molecules mostly desorb again. None is given where they would mostly fill the site.", "rates": [{"celsius": 400, "log10_per_second": {"r²SCAN+rVV10": 3.7, "HSE06-D3(BJ)": null, "rev-vdW-DF2": 3.7, "RPBE": -3.4}}, {"celsius": 600, "log10_per_second": {"r²SCAN+rVV10": 3.0, "HSE06-D3(BJ)": 4.3, "rev-vdW-DF2": 3.0, "RPBE": -2.5}, "spread_in_decades": 1.3}, {"celsius": 800, "log10_per_second": {"r²SCAN+rVV10": 2.5, "HSE06-D3(BJ)": 3.6, "rev-vdW-DF2": 2.6, "RPBE": -1.9}, "spread_in_decades": 1.1}, {"celsius": 1000, "log10_per_second": {"r²SCAN+rVV10": 2.3, "HSE06-D3(BJ)": 3.2, "rev-vdW-DF2": 2.3, "RPBE": -1.4}, "spread_in_decades": 0.9}]}, {"of": "From the adsorbed complex over the saddle. The molecule can desorb instead, so this doesn't rank gases by how readily they react.", "rates": [{"celsius": 400, "log10_per_second": {"r²SCAN+rVV10": 10.2, "HSE06-D3(BJ)": 9.9, "rev-vdW-DF2": 10.2, "RPBE": null}, "spread_in_decades": 0.3}, {"celsius": 600, "log10_per_second": {"r²SCAN+rVV10": 10.6, "HSE06-D3(BJ)": 10.4, "rev-vdW-DF2": 10.6, "RPBE": null}, "spread_in_decades": 0.2}, {"celsius": 800, "log10_per_second": {"r²SCAN+rVV10": 10.9, "HSE06-D3(BJ)": 10.7, "rev-vdW-DF2": 10.9, "RPBE": null}, "spread_in_decades": 0.2}, {"celsius": 1000, "log10_per_second": {"r²SCAN+rVV10": 11.1, "HSE06-D3(BJ)": 10.9, "rev-vdW-DF2": 11.1, "RPBE": null}, "spread_in_decades": 0.2}]}]}, "notes": ["HSE06-D3(BJ)'s values are less sure, since the program warned of the surface before the step, the saddle, the path's end and the adsorbed complex (dispersion reference change)."], "states": {"about": "All of these are r²SCAN+rVV10's, unless a key names another method. An atom's number is its place in the cell, and a bonded neighbour is any atom within about 1.3 times the sum of the covalent radii, which at a saddle can be a mere contact. Energies count from the surface before the step, with any arriving gas far away. An imaginary wavenumber is from DFT's curvature along a direction that the optimiser's model gave, so its size is a lower limit. Stiff vibrations are the harmonic ones above 1300 cm⁻¹, of the atoms around the reacting bonds alone. Bader's charges are left out where their basins were doubtful, and on a slab with covalent bonds between like atoms, where their signs can mislead. Löwdin's are on another scale, and are too positive by the electrons that their orbitals miss, as their mean shows. A slab's gap and edges are those of the whole thin slab at its k-points, surface states and underside included, so they aren't the material's own. Those points omit Γ, so they can overstate even the slab's gap, and serve only to compare states. Where a molecule has no bound empty level, its LUMO is a state of its box. The dipole is the whole cell's, and is positive where its positive end is on top.", "in_order": [{"state": "the surface before the step", "is": "a minimum", "bonded_neighbours_Å": {"Si11": "Si12 2.34, Si23 2.39, Si27 2.39", "Si15": "Si27 2.33, Si31 2.33, Si16 2.34"}, "loewdin_charges_e": {"Si11": -0.12, "Si15": 0.24, "mean of all atoms": 0.04}, "gap_eV": {"r²SCAN+rVV10": 0.58, "HSE06-D3(BJ)": 0.96}, "band_edges_from_the_vacuum_eV": {"r²SCAN+rVV10": {"highest_filled": -5.34, "lowest_empty": -4.76}, "HSE06-D3(BJ)": {"highest_filled": -5.51, "lowest_empty": -4.55}}, "dipole_e_Å": -0.33}, {"state": "the arriving gas", "is": "a molecule of Si₃H₈", "lengths_Å": {"Si146–H147": 1.48}, "stiff_vibrations_per_cm": [2191, 2198, 2209, 2213, 2217, 2218, 2220, 2222], "bonded_neighbours_Å": {"Si146": "H147 1.48, H149 1.49, H148 1.49, Si145 2.34", "H147": "Si146 1.48"}, "loewdin_charges_e": {"Si146": 0.4, "H147": -0.06, "mean of all atoms": 0.05}, "homo_lumo_gap_eV": {"r²SCAN+rVV10": 6.35, "HSE06-D3(BJ)": 6.88}}, {"state": "the adsorbed complex", "is": "a minimum off the path, the lowest that was found with the gas whole, which may lie at another site", "energy_eV": -0.78, "lengths_Å": {"Si146–H147": 1.48, "H155–Si10": 1.78, "Si145–Si10": 3.34}, "stiff_vibrations_per_cm": [1872, 2202, 2203, 2205, 2215, 2218, 2229, 2229], "bonded_neighbours_Å": {"Si10": "H155 1.78, Si26 2.35, Si22 2.35, Si9 2.40", "Si145": "H154 1.49, H155 1.56, Si146 2.35, Si150 2.35", "Si146": "H148 1.48, H147 1.48, H149 1.49, Si145 2.35", "H147": "Si146 1.48", "H155": "Si145 1.56, Si10 1.78"}, "loewdin_charges_e": {"Si10": 0.25, "Si145": 0.33, "Si146": 0.4, "H147": -0.08, "H155": -0.11, "mean of all atoms": 0.04}, "gap_eV": {"r²SCAN+rVV10": 0.59, "HSE06-D3(BJ)": 0.97}, "dipole_e_Å": 0.05, "other_bonds_since_the_reactants": "Si10–H155 formed"}, {"state": "the path's start", "is": "a minimum", "energy_eV": -0.73, "lengths_Å": {"Si146–Si11": 3.76, "H147–Si15": 1.78, "Si146–H147": 1.57}}, {"state": "the saddle", "is": "a saddle", "energy_eV": -0.49, "lengths_Å": {"Si146–Si11": 2.89, "H147–Si15": 1.71, "Si146–H147": 1.73}, "angles_deg": {"H147–Si146–Si11": 76, "Si146–H147–Si15": 164}, "imaginary_wavenumber_per_cm": 130, "stiff_vibrations_per_cm": [1393, 2120, 2130, 2167, 2174, 2195, 2206, 2213], "bonded_neighbours_Å": {"Si11": "Si27 2.34, Si12 2.37, Si23 2.39, Si146 2.89", "Si15": "H147 1.71, Si27 2.33, Si31 2.39, Si16 2.43", "Si146": "H149 1.48, H148 1.50, H147 1.73, Si145 2.33, Si11 2.89", "H147": "Si15 1.71, Si146 1.73"}, "loewdin_charges_e": {"Si11": -0.1, "Si15": 0.21, "Si146": 0.4, "H147": -0.1, "mean of all atoms": 0.04}, "gap_eV": {"r²SCAN+rVV10": 0.58, "HSE06-D3(BJ)": 0.95}, "dipole_e_Å": -0.17}, {"state": "the path's end", "is": "a minimum", "energy_eV": -3.84, "lengths_Å": {"Si146–Si11": 2.36, "H147–Si15": 1.49, "Si146–H147": 4.17}, "stiff_vibrations_per_cm": [1718, 2103, 2146, 2176, 2181, 2193, 2196, 2206], "bonded_neighbours_Å": {"Si11": "Si23 2.34, Si27 2.35, Si146 2.36, Si12 2.42", "Si15": "H147 1.49, Si27 2.36, Si31 2.37, Si16 2.44", "Si146": "H148 1.49, H149 1.49, Si11 2.36, Si145 2.39", "H147": "Si15 1.49"}, "loewdin_charges_e": {"Si11": 0.02, "Si15": 0.15, "Si146": 0.28, "H147": -0.05, "mean of all atoms": 0.04}, "gap_eV": {"r²SCAN+rVV10": 0.17, "HSE06-D3(BJ)": 0.47}, "dipole_e_Å": 0.04, "other_bonds_since_the_reactants": "Si6–Si150, Si7–H152 and Si10–H155 formed, and Si150–H152 parted"}]}, "structures": {"about": "Positions in Å of the reacting groups and the atoms that hold them, with the vacuum along +z. The slab is periodic in its plane, so two bonded atoms may be printed a cell apart. The minima and saddles are r²SCAN+rVV10's.", "the path's start": "Si6 3.22 3.84 15.26; Si7 8.67 3.85 14.55; Si10 2.85 7.69 14.53; Si11 8.34 7.72 15.19; Si12 10.58 7.70 14.51; Si15 8.60 11.52 14.71; Si16 10.93 11.52 15.32; Si23 7.78 5.87 13.80; Si27 7.82 9.53 13.74; Si31 7.80 13.54 13.81; Si145 5.91 8.99 17.36; Si146 7.64 10.56 17.56; H147 7.70 11.42 16.24; H148 7.42 11.63 18.55; H149 9.00 10.00 17.70; Si150 6.60 6.88 18.11; H151 6.35 5.83 17.09; H152 8.04 6.89 18.50; H153 5.80 6.54 19.32; H154 4.77 9.51 18.16; H155 5.47 8.95 15.94", "the saddle": "Si6 3.22 3.85 15.27; Si7 8.65 3.85 14.56; Si10 2.87 7.69 14.53; Si11 8.33 7.84 15.08; Si12 10.62 7.72 14.51; Si15 8.55 11.41 14.81; Si16 10.93 11.49 15.31; Si23 7.76 5.88 13.82; Si27 7.81 9.57 13.59; Si31 7.79 13.48 13.89; Si145 5.85 7.93 17.38; Si146 7.66 9.41 17.41; H147 7.98 10.59 16.20; H148 7.28 10.60 18.23; H149 8.87 8.85 18.06; Si150 6.75 5.78 17.63; H151 6.37 4.89 16.50; H152 8.24 5.85 17.67; H153 6.26 5.18 18.89; H154 4.80 8.20 18.41; H155 5.17 8.05 16.05", "the path's end": "Si6 3.20 3.92 14.94; Si7 8.47 3.82 15.00; Si10 2.99 7.69 14.66; Si11 8.24 7.66 14.91; Si12 10.64 7.68 14.61; Si15 8.44 11.54 15.02; Si16 10.87 11.54 15.29; Si23 7.79 5.69 13.72; Si27 7.76 9.66 13.77; Si31 7.83 13.48 13.82; Si145 4.90 6.74 17.12; Si146 7.18 7.44 17.01; H147 7.79 11.52 16.36; H148 7.17 8.72 17.77; H149 7.84 6.41 17.86; Si150 4.21 4.47 17.00; H151 5.42 3.63 17.17; H152 7.79 3.87 16.33; H153 3.31 4.26 18.17; H154 4.37 7.29 18.40; H155 4.02 7.61 16.13"}, "notes_on_the_results": {"doubts": ["The program warned of the lowest product in HSE06-D3(BJ) (dispersion reference change).", "By the path's end, Si6–Si150 and Si7–H152 formed, and Si150–H152 parted too. The equation doesn't show that, and the energies include it."]}, "run_times": ["relaxations with the learned potential PET-MAD and D3(BJ) (144 atoms): 34 s on 8 vCPUs (AMD EPYC).", "r²SCAN+rVV10 relaxation in our DFT code, with the learned potential PET-MAD choosing the steps, 15 runs (144 to 158 atoms): 44 to 607 s each on 16 vCPUs (AMD EPYC, Intel Xeon, Intel Xeon 6975P-C).", "r²SCAN+rVV10 single point in our DFT code, with a search for lower electronic states, 17 runs (144 to 155 atoms): 110 to 1,223 s each on 16 vCPUs (AMD EPYC, Intel Xeon, Intel Xeon 6975P-C).", "search for the step's paths with the learned potential PET-MAD and D3(BJ) (155 atoms): 3,079 s on 16 vCPUs (AMD EPYC).", "r²SCAN+rVV10 relaxation of a molecule in our DFT code, with the learned potential PET-MAD choosing the steps (11 atoms): 22 s on 8 vCPUs (AMD EPYC).", "r²SCAN+rVV10 single point of a molecule in our DFT code, with a search for lower electronic states (11 atoms): 31 s on 8 vCPUs (AMD EPYC).", "r²SCAN+rVV10 search for saddles and their ends in our DFT code, with the learned potential PET-MAD choosing the steps (155 atoms): 1,273 s on 16 vCPUs (AMD EPYC).", "rev-vdW-DF2 single point of a molecule in our DFT code, with a search for lower electronic states (11 atoms): 13 s on 8 vCPUs (AMD EPYC).", "RPBE single point of a molecule in our DFT code, with a search for lower electronic states (11 atoms): 8 s on 8 vCPUs (AMD EPYC).", "HSE06-D3(BJ) single point of a molecule in our DFT code, with a search for lower electronic states (11 atoms): 28 s on 8 vCPUs (AMD EPYC).", "rev-vdW-DF2 single point in our DFT code, with a search for lower electronic states, 2 runs (144 to 155 atoms): 59 to 120 s each on 16 vCPUs (AMD EPYC).", "RPBE single point in our DFT code, with a search for lower electronic states, 2 runs (144 to 155 atoms): 51 to 190 s each on 16 vCPUs (AMD EPYC).", "HSE06-D3(BJ) single point in our DFT code, with a search for lower electronic states (144 atoms): 22 s on one H200.", "rev-vdW-DF2 single points on 3 structures in our DFT code, with a search for lower electronic states (155 atoms): 460 s on 16 vCPUs (AMD EPYC).", "RPBE single points on 3 structures in our DFT code, with a search for lower electronic states (155 atoms): 391 s on 16 vCPUs (Intel Xeon).", "HSE06-D3(BJ) single points on 3 structures in our DFT code, with a search for lower electronic states (155 atoms): 3,329 s on 16 vCPUs (Intel Xeon 6975P-C).", "r²SCAN+rVV10 force constants by finite differences in our DFT code, 4 runs (144 to 155 atoms): 400 to 2,564 s each on 16 vCPUs (AMD EPYC, Intel Xeon).", "r²SCAN+rVV10 force constants by finite differences in our DFT code (11 atoms): 328 s on 8 vCPUs (AMD EPYC).", "search for the lowest product with the learned potential PET-MAD and D3(BJ) (155 atoms): 678 s on 16 vCPUs (AMD EPYC).", "HSE06-D3(BJ) single point in our DFT code, with a search for lower electronic states (155 atoms): 1,079 s on 16 vCPUs (Intel Xeon)."]}